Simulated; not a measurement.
{"formula": "Mg2P2Se6", "space_group": "R-3", "property": "band gap", "method": {"name": "HSE06, without phonons or spin–orbit coupling, but for the values that name the coupling", "program": "dft", "known_error": "In our tests on 150 semiconductors to which it gave 1 to 4 eV, HSE06 missed the measured gap by 0.3 eV on average, and was up to about 1 eV too narrow in ionic ones."}, "notes": ["HSE06's band edges were sought on its k-mesh, at points where the ground state's bands lie at or near their edges, and where its own levels pointed to a narrower gap. So a place that symmetry doesn't fix is usually taken from those bands, and is only rough.", "Coordinates of k are in the reciprocal axes of the conventional cell."], "values": {"band_gap_eV": 3.01, "gap_type": "direct", "valence_top_at": "near k = (0.66, −0.33, 0.53)", "conduction_bottom_at": "near k = (0.66, −0.33, 0.53)", "least_direct_gap_eV": 3.01, "band_gap_with_spin_orbit_eV": 3.0}, "structure": {"cell": {"a": 6.394, "c": 20.234}, "sites": [["Mg", "6c", 0, 0, 0.1677], ["P", "6c", 0, 0, 0.4451], ["Se", "18f", 0.0016, 0.3384, 0.2514]], "relaxed_in": "r²SCAN+rVV10", "starting_structure": "a measured one from the Crystallography Open Database"}, "ground_state": {"method": "r²SCAN+rVV10", "program": "dft", "energy_above_hull_meV_per_atom": 0, "band_gap_eV": 2.44, "magnetic_order": "none"}, "notes_on_the_results": {"notes": ["The valence bands are as high at a point near k = (0.67, −0.34, 0.15), to within 0.01 eV.", "The gap with spin–orbit coupling is HSE06's, less the 0.01 eV that the coupling takes from the gap in r²SCAN on this structure."]}, "run_times": {"this_property": ["HSE06 single point with band energies (10 atoms, 50 k-points, bands at 4 k-points): 68 s on 16 vCPUs (AMD EPYC).", "r²SCAN single point, 2 runs (10 atoms): 4 s (50 k-points) and 8 s (196 k-points) on 4 vCPUs (AMD EPYC).", "r²SCAN single point with band energies, 3 runs (10 atoms, 50 k-points): from 7 s (bands at 31 k-points) to 10 s (bands at 65 k-points) on 4 vCPUs (AMD EPYC), summing to 25 s.", "r²SCAN+SOC single point with band energies (10 atoms, 50 k-points, with a search for the band edges): 4.5 min on 16 vCPUs (AMD EPYC).", "Together these used 92 vCPU-minutes.", "Of these, the runs added for a study of the band edges with spin–orbit coupling used 74 vCPU-minutes."]}}